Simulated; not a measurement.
{"formula": "CrRh6Al", "space_group": "P4/mmm", "property": "orbital make-up of the electronic states", "method": {"name": "r²SCAN, with Löwdin's projections of the states", "program": "our DFT code", "known_error": "In our tests on 61 crystals, our DFT code and VASP agreed within 0.05 eV on a centre and 1 point on a share nine times in ten, but another choice of orbitals often changes a share by 10 to 60% of itself, and typically moves a centre by 0.1 eV, or by 0.3 for an early metal's d and 0.7 for a metal's p."}, "notes": ["Our DFT code projects the states on free atoms' orbitals, made orthogonal by Löwdin's method, and our own script averages over energy, so counts and shares are approximate.", "A shell's centre is the mean energy of the middle 80% of its filled states, over all its element's atoms, and its marks are the means around their 10% and 90% points. Its count includes its share of the bonds, so a formally empty shell has one too.", "Energies are from the Fermi level, and states are counted down to −12 eV, or −17 for Cr 3d and Al 3p. A shell may have gaps between its marks, so its centre is a mean and needn't be a level. Weight in a distant band can pull a mark far out, and the centre too.", "Densities of states are of both spins, and are converged to about 5%, except beside narrow peaks and in dips. Those at the Fermi level are averaged over about 0.1 eV, so beside a steep edge they take in its tail.", "The rest of the states lies in shells that aren't named, such as most elements' outer s, or in no orbital, as between the atoms. Most metals' empty p shells aren't projected on, so their neighbours' counts and shares take in part of that weight.", "The remaining notes are on the crystal's structure and ground state.", "r²SCAN puts the magnetic metals Cr, Fe and Co too low in energy beside many of their compounds, so one that has been made can seem unstable, most of all where that element is among its competing phases.", "r²SCAN can give a metal moments that are too large, or that the real one lacks, and can choose the wrong order."], "values": {"filled_shells": {"Cr 3d": {"electrons_per_atom": 4.9, "centre_eV": -2.39, "lower_mark_eV": -5.0, "upper_mark_eV": -0.6}, "Rh 4d": {"electrons_per_atom": 8.2, "centre_eV": -2.95, "lower_mark_eV": -5.2, "upper_mark_eV": -0.7}, "Al 3p": {"electrons_per_atom": 2.1, "centre_eV": -4.03, "lower_mark_eV": -6.1, "upper_mark_eV": -1.3}}, "states_at_the_fermi_level_per_eV_per_atom": 0.81, "mean_states_per_eV_per_atom_in_ranges_from_the_fermi_level": {"−1.5 to 0 eV": 1.26, "−0.3 to 0 eV": 0.89, "0 to 0.3 eV": 0.84, "0 to 1.5 eV": 0.79}, "shares_at_the_fermi_level_percent": {"Rh 4d": 75, "Cr 3d": 16, "Al 3p": 2, "the rest": 8}, "states_at_the_fermi_level_per_eV_per_atom_of_its_element": {"Cr 3d": 1.05, "Rh 4d": 0.81, "Al 3p": 0.099}}, "structure": {"cell": {"a": 5.351, "c": 3.789}, "sites": [["Cr", "1a", 0, 0, 0], ["Rh", "2f", 0, 0.5, 0], ["Rh", "4k", 0.2472, 0.2472, 0.5], ["Al", "1c", 0.5, 0.5, 0]], "relaxed_in": "r²SCAN", "starting_structure": "a calculated one from the Alexandria database"}, "ground_state": {"method": "r²SCAN", "program": "our DFT code", "energy_above_hull_meV_per_atom": 44, "magnetic_order": "antiferromagnetic"}, "notes_on_the_results": {"notes": ["Within 1.5 eV of the Fermi level the density of states, per eV and atom and averaged over about 0.1 eV, is highest (1.80) at −1.00 eV. Within 1.5 eV of the Fermi level it is lowest (0.24) at +1.45 eV."]}, "run_times": {"this_property": ["Our DFT code, r²SCAN single point with density of states (16 atoms, 245 k-points, 1,296-point k-mesh for the density of states, spin-polarised): 62 s on 16 vCPUs (Intel Xeon)."]}}